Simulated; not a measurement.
{"formula": "K8Bi2Se", "space_group": "Immm", "property": "band gap", "method": {"name": "HSE06, without phonons or spin–orbit coupling, but for the values that name the coupling", "program": "dft", "known_error": "In our tests on 56 compounds of Tl, Pb or Bi, HSE06 without spin–orbit coupling missed the measured gap by 0.5 eV on average, and was usually too wide."}, "notes": ["The change that spin–orbit coupling makes to the gap is from HSE06 made self-consistent with it.", "The gap with the coupling is the one to compare with measurement.", "In our tests on 16 gaps under 4 eV, HSE06 with the coupling was 0.2 eV narrower than measured on average, and it can be 1 eV narrower in an ionic crystal.", "Coordinates of k are in the reciprocal axes of the conventional cell.", "The remaining notes are on the crystal's structure and ground state.", "The ground state's two gaps alone don't show whether spin–orbit coupling has inverted the bands."], "caution": "Some of these results are doubtful; see the notes after them.", "structure": {"cell": {"a": 5.989, "b": 7.945, "c": 18.124}, "sites": [["K", "4g", 0, 0.2562, 0], ["K", "4i", 0, 0, 0.2], ["K", "8l", 0, 0.2464, 0.3592], ["Bi", "4j", 0.5, 0, 0.3242], ["Se", "2b", 0, 0.5, 0.5]], "relaxed_in": "r²SCAN+rVV10", "starting_structure": "a calculated one from the Alexandria database"}, "values": {"band_gap_eV": 0.69, "gap_type": "indirect", "valence_top_at": "zone-boundary point k = (0, 0, 1)", "conduction_bottom_at": "Γ", "least_direct_gap_eV": 0.72, "least_direct_gap_at": "Γ", "band_gap_with_spin_orbit_eV": 0.28, "least_direct_gap_with_spin_orbit_eV": 0.36}, "ground_state": {"method": "r²SCAN+rVV10", "program": "dft", "energy_above_hull_meV_per_atom": 21, "band_gap_eV": 0.55, "band_gap_with_spin_orbit_eV": 0.22, "magnetic_order": "none"}, "notes_on_the_results": {"notes": ["In so narrow a gap the coupling may have inverted the bands, which this calculation doesn't check."]}, "run_times": {"this_property": ["HSE06 single point with band energies (11 atoms, 48 k-points, bands at 2 k-points): 37 s on 32 vCPUs (Intel Xeon).", "HSE06 single point with band energies, 2 runs (11 atoms): 21 s (9 k-points, bands at 5 k-points) and 35 s (32 k-points, bands at 3 k-points) on 16 vCPUs (Intel Xeon).", "HSE06+SOC single point (11 atoms, 32 k-points): 62 s on 16 vCPUs (AMD EPYC).", "HSE06+SOC single point with band energies, 2 runs (11 atoms, 32 k-points, bands at 5 k-points): 2.7 to 4.1 min each on 32 vCPUs (Intel Xeon).", "Together these used 4.5 vCPU-hours."]}}